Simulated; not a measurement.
{"formula": "Sr5Al", "space_group": "C2/m", "property": "plasma frequency and Fermi velocity", "method": {"name": "r²SCAN", "program": "The DFT code and BoltzTraP2 26.3.1", "known_error": "In our tests on 28 metals, its plasma frequencies missed the measured ones by 13% in the median and were mostly too high, most of all in the magnets Fe and FeSn, at 1.7 and 2.6 times the measured."}, "notes": ["BoltzTraP2 interpolated the bands from 2169 irreducible k-points. The sums over the Fermi surface are at 300 K, without spin–orbit coupling. The plasma frequency is Drude's, unscreened. All electrons are taken to have one mean free path λ, which isn't calculated. Correlations that make electrons heavier are left out.", "These are the figures of the magnetic order that is given, and can change much with that order."], "caution": "The crystal's structure or ground state is in some doubt; see the notes after the results.", "values": {"plasma_frequency_eV": 1.88, "rms_fermi_velocity_1e5_m_per_s": 2.91, "resistivity_times_mean_free_path_1e-16_ohm_m2": 48.8, "lowest_plasma_frequency_eV": 1.12, "highest_plasma_frequency_eV": 2.6, "resistivity_times_mean_free_path_along_best_axis_1e-16_ohm_m2": 33.0, "resistivity_times_mean_free_path_along_worst_axis_1e-16_ohm_m2": 91.7}, "structure": {"cell": {"a": 14.471, "b": 4.17, "c": 10.341, "beta": 113.78}, "sites": [["Sr", "2a", 0, 0, 0], ["Sr", "4i", 0.3343, 0, 0.2244], ["Sr", "4i", 0.3713, 0, 0.6267], ["Al", "2c", 0, 0, 0.5]], "relaxed_in": "r²SCAN", "starting_structure": "a calculated one from the Alexandria database"}, "ground_state": {"method": "r²SCAN", "program": "dft", "energy_above_hull_meV_per_atom": 55, "magnetic_order": "antiferromagnetic"}, "notes_on_the_results": {"notes": ["The plasma frequency is 2.60 eV along b, 1.60 at 17° from a and 1.12 at 17° from the normal to the ab plane, with a root mean square of 1.88. On their own k-mesh, these sums have 0.76 states per eV and atom at the Fermi level.", "The resistivity times λ is 33.0 × 10⁻¹⁶ Ω m² along b, 49.3 along [10−1] and 91.7 at 21° from [101], with a harmonic mean of 48.8.", "The remaining notes are on the crystal's structure and ground state.", "Another structure of this formula, one from Alexandria in space group P4/mmm, lies 17 meV per atom below the crystal.", "Only some starts reach its moments, and DFT often gives such a metal moments that the real one lacks, so this one's may not be real."]}, "run_times": {"this_property": ["r²SCAN single point with band energies, 11 runs (12 atoms, 192 k-points, spin-polarised): from 46 s (bands at 111 k-points) to 6.2 min (bands at 723 k-points) on 16 vCPUs (Intel Xeon), summing to 22 min.", "BoltzTraP2, band interpolation and Boltzmann transport, 5 runs (12 atoms): from 3 s (16 bands, 43 irreducible k-points) to 22 s (18 bands, 2,169 irreducible k-points) on 4 vCPUs, summing to 38 s.", "Together these used 6.0 vCPU-hours."]}}